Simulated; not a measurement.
{"material": "amorphous SiO₂/largely crystalline HfO₂ with an oxide layer of 50% Be and 50% Ti", "family": "dipole layers between amorphous silica and largely crystalline hafnia", "design": {"dopant": "Ti", "codopant": "Be", "share": 50}, "added_cations_1e14_per_cm2": {"Be": 3.63, "Ti": 3.63}, "method": "Learned potentials made this structure. NEP89 quenched the two films, and PET-MAD relaxed them, and then, with every mass set to 25 u, melted the middle of the stack at 5000 K, held it at 3200 K for 4.5 ps, cooled it to 1400 K in 9 ps and then to 100 K, and relaxed it. r²SCAN at 500 eV (PAW, Γ point, dipole correction) then relaxed it for up to 12 steps, towards 0.12 eV/Å. Atoms tagged 0 stayed where the potentials put them, and those tagged 2 moved as one body. The undoped stacks' and crystalline oxides' values were calculated beforehand in the DFT code, with the same PAW files. A threshold shift is the vacuum step of a blank, which is the same stack with a layer of HfO₂, less this stack's.", "check_against_measurements": "This method missed its check: for six elements, differences between mean shifts were 0.32 V off, where 0.25 was allowed and predicting no change gives 0.44. That supports a large change's direction, and not its size. The other quantities are unchecked. No measured shift was compared for Be. Measured with Ti alone, in other stacks: about +0.25 V for 1 nm of its oxide (Maeng et al., Applied Physics Letters 96, 082905, 2010).", "limits": "There is no silicon channel, gate metal or fixed charge, and the layer was put at the interface by hand. The potentials have no explicit long-range electrostatics. PET-MAD's energies favour large dipoles more than r²SCAN's do, so it probably exaggerates differences between layers. The slab's free faces can set its gap. The melt's height is fixed by an assumed volume for each oxide, which the added thickness mostly repeats.", "note": "This is one small glass. Its step scatters from glass to glass by 0.6 to 1.2 V, depending on the layer, so only the mean of many is a prediction. A state's shares are as the DFT code divides it among the atoms, and another division would give other shares.", "zero_of_the_shifts": "The blank only adds HfO₂ to HfO₂, which should shift nothing, yet its vacuum step lies 0.26 ± 0.05 V from that of the stack with no layer, for an unknown cause. So the zero of these shifts is unsure by about that much, and those from the blank were mostly more negative than the measured ones.", "threshold_shift_of_all_cells_V": {"mean": 0.081, "standard_error": 0.068, "cells": 128, "mean_from_the_stack_with_no_layer": 0.345}, "r2SCAN": {"vacuum_step_hafnia_less_silica_eV": -0.952, "slab_gap_eV": 3.293, "highest_filled_state_shares": {"Si": 0.0, "O": 0.96, "Hf": 0.04, "Ti": 0.0, "Be": 0.0}, "lowest_empty_state_shares": {"Si": 0.0, "O": 0.21, "Hf": 0.03, "Ti": 0.76, "Be": 0.0}, "threshold_shift_V": -0.574, "largest_force_left_eV_per_angstrom": 0.107, "dopants": {"Be": {"effective_coordination_number": 3.17, "oxygen_bond_angstrom": 1.571, "share_of_its_oxygens_on_Si": 0.33, "share_of_its_oxygens_on_Hf": 0.75}, "Ti": {"effective_coordination_number": 4.48, "oxygen_bond_angstrom": 1.887, "share_of_its_oxygens_on_Si": 0.21, "share_of_its_oxygens_on_Hf": 0.64}}, "Si_O_Si_bridges": 44, "oxygens_on_one_Si": 8, "O_O_bonds": 0}, "structure_from_the_learned_potentials": {"cell_angstrom": [10.5, 10.5, 28.0], "elements": "Si Si O O Si O Si O Si Si O O O O O O Si O O Si O O Si O O O O O Si O O O O Si O O Si Si O O Si O Si Si O O Si Si O O O O O O Si O O O O O O O Si O O Si O Si Si O O Si O O O Hf Hf O Hf Hf O Hf Hf O O O O O O Hf O O O O O O O O O Hf Hf O O O Hf Hf O O O Hf O O O O Hf O Hf O O Hf Hf O Hf Hf Hf Hf O O O O O Hf O Hf O O O O O Hf O O O Hf O Ti O O Be Ti Be O O Be Ti Ti O O O O O O O Be", "tags": "10101111000111100010000110110000000110011110001110101001110001100001000111221222111212212211122122212112111212222121112212112121112222112121112211111111111111111111", "positions_angstrom": [[10.428, 3.506, 11.887], [3.743, 7.962, 6.085], [0.159, 10.419, 12.747], [6.683, 7.696, 7.98], [0.399, 6.6, 12.057], [1.357, 8.062, 9.251], [6.887, 10.021, 11.634], [2.705, 5.627, 9.15], [7.82, 4.75, 7.138], [2.595, 2.684, 7.414], [5.491, 1.182, 6.251], [2.853, 0.361, 12.466], [3.804, 5.079, 12.837], [10.0, 7.278, 13.277], [6.316, 9.862, 10.116], [7.615, 5.301, 8.656], [2.109, 6.927, 8.394], [10.08, 1.79, 8.25], [6.318, 6.666, 10.48], [6.416, 6.373, 8.864], [4.412, 10.348, 8.213], [3.906, 3.559, 7.733], [4.159, 0.345, 6.677], [8.259, 0.415, 11.679], [7.337, 8.533, 12.062], [9.396, 4.462, 6.974], [4.154, 2.536, 12.401], [4.282, 0.997, 10.399], [6.806, 7.455, 6.368], [1.114, 6.364, 7.262], [6.284, 1.548, 8.748], [2.072, 2.208, 8.85], [2.573, 7.153, 5.233], [4.028, 4.717, 8.854], [5.128, 5.672, 8.201], [0.261, 3.457, 10.289], [10.253, 8.043, 9.496], [6.64, 1.864, 7.182], [7.368, 5.939, 6.112], [0.957, 2.43, 12.66], [1.443, 0.901, 13.067], [8.854, 3.38, 12.151], [9.8, 10.494, 11.359], [9.496, 8.738, 6.44], [3.752, 9.564, 5.785], [1.523, 3.654, 6.741], [4.271, 0.999, 11.998], [0.577, 2.114, 9.457], [4.476, 4.135, 10.293], [0.493, 5.216, 5.045], [6.126, 4.217, 12.43], [6.892, 3.44, 6.905], [1.694, 0.636, 14.677], [9.544, 8.254, 8.001], [1.056, 6.641, 5.67], [0.367, 4.983, 12.424], [10.19, 6.766, 10.564], [0.308, 0.93, 10.503], [3.296, 7.754, 7.649], [2.926, 1.389, 6.524], [8.011, 1.134, 6.785], [9.672, 9.198, 10.431], [4.573, 4.011, 11.902], [10.473, 7.84, 5.488], [5.292, 7.533, 5.752], [9.605, 1.288, 6.756], [10.063, 10.273, 6.375], [5.344, 0.408, 9.371], [0.107, 3.94, 6.037], [7.954, 8.522, 5.898], [10.096, 2.412, 5.648], [6.807, 7.005, 12.02], [0.352, 3.834, 17.278], [5.317, 2.292, 19.245], [1.774, 4.016, 21.138], [8.494, 0.514, 22.52], [9.54, 4.19, 18.803], [4.492, 7.52, 20.945], [3.247, 0.517, 22.53], [5.908, 2.266, 21.419], [4.118, 6.297, 15.074], [4.571, 7.602, 18.697], [0.383, 4.118, 15.32], [9.744, 4.019, 20.934], [5.667, 5.756, 19.224], [9.743, 0.517, 20.938], [4.543, 2.27, 22.896], [8.627, 9.279, 18.74], [4.493, 0.52, 20.942], [0.66, 5.767, 21.42], [3.944, 1.118, 16.583], [6.366, 0.054, 17.244], [8.436, 5.936, 18.856], [9.742, 7.518, 20.935], [1.773, 7.518, 21.14], [5.582, 9.228, 19.378], [9.791, 2.269, 22.894], [7.351, 9.268, 22.944], [7.35, 5.762, 22.949], [10.066, 0.336, 18.845], [5.908, 9.267, 21.422], [9.881, 2.503, 14.872], [0.504, 5.743, 19.307], [2.1, 2.267, 22.955], [9.728, 7.525, 18.729], [10.445, 7.459, 15.494], [9.795, 9.442, 15.514], [2.101, 9.267, 22.954], [1.892, 8.323, 15.01], [3.245, 7.517, 22.532], [7.022, 0.516, 21.128], [4.493, 4.024, 20.944], [1.773, 0.517, 21.142], [5.85, 7.419, 17.147], [0.66, 2.266, 21.423], [3.12, 6.059, 18.594], [7.953, 9.46, 16.779], [5.085, 4.203, 17.204], [9.792, 9.263, 22.894], [8.497, 7.513, 22.521], [10.39, 0.84, 15.725], [7.35, 2.264, 22.943], [3.053, 9.838, 15.892], [6.85, 5.388, 17.43], [0.659, 9.266, 21.423], [4.944, 0.444, 18.429], [7.023, 4.017, 21.129], [9.438, 5.587, 15.018], [4.962, 3.405, 14.839], [0.244, 2.333, 19.294], [7.02, 7.514, 21.136], [3.245, 4.016, 22.531], [9.792, 5.764, 22.891], [8.496, 4.014, 22.519], [7.994, 3.785, 17.68], [8.968, 0.751, 17.174], [4.542, 5.767, 22.906], [7.179, 8.703, 15.043], [2.1, 5.767, 22.951], [4.162, 4.143, 18.93], [0.587, 9.204, 19.308], [1.424, 5.887, 14.85], [4.544, 9.269, 22.9], [5.906, 5.764, 21.427], [7.977, 5.897, 12.468], [5.784, 7.681, 15.164], [1.907, 7.114, 12.314], [4.488, 9.011, 14.96], [1.626, 6.244, 18.306], [3.797, 2.954, 16.182], [1.274, 2.535, 17.972], [2.264, 3.33, 15.393], [5.74, 6.941, 13.234], [7.674, 4.317, 12.258], [2.658, 6.84, 14.043], [5.274, 5.059, 14.232], [0.803, 7.152, 17.337], [6.626, 5.718, 15.387], [2.766, 3.068, 18.053], [3.562, 9.211, 17.749], [8.831, 7.525, 16.86], [5.646, 0.221, 12.471], [1.042, 0.961, 17.367], [8.998, 6.13, 13.639]]}, "structure_after_r2SCAN": {"cell_angstrom": [10.5, 10.5, 28.0], "elements": "Si Si O O Si O Si O Si Si O O O O O O Si O O Si O O Si O O O O O Si O O O O Si O O Si Si O O Si O Si Si O O Si Si O O O O O O Si O O O O O O O Si O O Si O Si Si O O Si O O O Hf Hf O Hf Hf O Hf Hf O O O O O O Hf O O O O O O O O O Hf Hf O O O Hf Hf O O O Hf O O O O Hf O Hf O O Hf Hf O Hf Hf Hf Hf O O O O O Hf O Hf O O O O O Hf O O O Hf O Ti O O Be Ti Be O O Be Ti Ti O O O O O O O Be", "tags": "10101111000111100010000110110000000110011110001110101001110001100001000111221222111212212211122122212112111212222121112212112121112222112121112211111111111111111111", "positions_angstrom": [[10.393, 3.688, 11.815], [3.743, 7.962, 6.085], [0.08, 10.569, 12.735], [6.683, 7.696, 7.98], [0.239, 6.783, 12.126], [1.356, 8.06, 9.256], [6.82, 10.014, 11.654], [2.715, 5.632, 9.166], [7.82, 4.75, 7.138], [2.595, 2.684, 7.414], [5.491, 1.182, 6.251], [2.74, 0.45, 12.585], [3.738, 4.994, 12.554], [9.734, 7.514, 13.207], [6.296, 9.874, 10.122], [7.615, 5.301, 8.656], [2.109, 6.927, 8.394], [10.08, 1.79, 8.25], [6.218, 6.69, 10.451], [6.416, 6.373, 8.864], [4.412, 10.348, 8.213], [3.906, 3.559, 7.733], [4.159, 0.345, 6.677], [8.175, 0.428, 11.701], [7.256, 8.531, 12.08], [9.396, 4.462, 6.974], [4.21, 2.475, 12.385], [4.206, 0.904, 10.417], [6.806, 7.455, 6.368], [1.114, 6.364, 7.262], [6.284, 1.548, 8.748], [2.072, 2.208, 8.85], [2.573, 7.153, 5.233], [4.028, 4.717, 8.854], [5.128, 5.672, 8.201], [0.306, 3.627, 10.221], [10.25, 8.11, 9.496], [6.64, 1.864, 7.182], [7.368, 5.939, 6.112], [0.913, 2.614, 12.572], [1.313, 1.11, 13.056], [8.817, 3.505, 11.971], [9.732, 10.604, 11.344], [9.496, 8.738, 6.44], [3.752, 9.564, 5.785], [1.523, 3.654, 6.741], [4.192, 0.938, 12.018], [0.561, 2.225, 9.445], [4.552, 4.005, 10.196], [0.493, 5.216, 5.045], [6.11, 4.188, 12.408], [6.892, 3.44, 6.905], [1.38, 1.054, 14.692], [9.544, 8.254, 8.001], [1.056, 6.641, 5.67], [0.243, 5.16, 12.502], [10.131, 6.87, 10.591], [0.201, 1.108, 10.536], [3.296, 7.754, 7.649], [2.926, 1.389, 6.524], [8.011, 1.134, 6.785], [9.706, 9.324, 10.38], [4.638, 3.902, 11.797], [10.473, 7.84, 5.488], [5.292, 7.533, 5.752], [9.605, 1.288, 6.756], [10.063, 10.273, 6.375], [5.322, 0.416, 9.38], [0.107, 3.94, 6.037], [7.954, 8.522, 5.898], [10.096, 2.412, 5.648], [6.626, 7.044, 11.996], [-0.211, 4.236, 17.205], [4.71, 2.702, 19.202], [1.101, 4.428, 21.075], [7.82, 0.927, 22.457], [8.957, 4.588, 18.733], [3.819, 7.932, 20.881], [2.574, 0.929, 22.466], [5.235, 2.678, 21.356], [3.64, 6.421, 14.837], [3.963, 7.98, 18.659], [0.026, 4.588, 15.271], [9.071, 4.431, 20.871], [5.029, 6.143, 19.185], [9.07, 0.93, 20.874], [3.87, 2.682, 22.833], [8.004, 9.769, 18.597], [3.82, 0.932, 20.879], [-0.013, 6.179, 21.356], [3.433, 1.482, 16.571], [5.792, 0.476, 17.192], [7.831, 6.354, 18.683], [9.069, 7.93, 20.872], [1.1, 7.931, 21.076], [4.979, 9.606, 19.31], [9.118, 2.681, 22.831], [6.678, 9.68, 22.88], [6.677, 6.175, 22.886], [9.456, 0.777, 18.739], [5.235, 9.679, 21.358], [9.6, 2.944, 14.715], [-0.138, 6.168, 19.256], [1.427, 2.679, 22.892], [9.071, 7.987, 18.656], [9.887, 7.923, 15.476], [9.162, 9.91, 15.27], [1.428, 9.68, 22.891], [1.213, 8.922, 15.156], [2.572, 7.929, 22.468], [6.349, 0.929, 21.065], [3.82, 4.436, 20.881], [1.1, 0.929, 21.078], [5.182, 7.688, 17.067], [-0.013, 2.678, 21.36], [2.478, 6.461, 18.532], [7.396, 9.962, 16.615], [4.457, 4.58, 17.168], [9.119, 9.675, 22.831], [7.824, 7.925, 22.458], [9.933, 1.244, 15.58], [6.676, 2.676, 22.88], [2.614, 10.209, 15.855], [6.237, 5.699, 17.424], [-0.014, 9.678, 21.36], [4.38, 0.853, 18.406], [6.35, 4.429, 21.066], [9.005, 5.988, 15.024], [4.597, 3.612, 14.829], [-0.38, 2.749, 19.22], [6.346, 7.927, 21.073], [2.572, 4.429, 22.467], [9.118, 6.176, 22.828], [7.823, 4.426, 22.456], [7.348, 4.085, 17.761], [8.452, 1.216, 16.982], [3.869, 6.18, 22.843], [6.443, 9.098, 15.002], [1.426, 6.18, 22.887], [3.481, 4.547, 18.879], [-0.068, 9.639, 19.246], [1.009, 6.458, 15.033], [3.871, 9.681, 22.837], [5.232, 6.176, 21.364], [7.807, 5.97, 12.445], [5.305, 7.801, 15.131], [1.703, 7.398, 12.485], [3.707, 8.931, 14.82], [0.983, 6.685, 18.283], [3.36, 3.318, 16.123], [0.673, 2.922, 17.906], [1.884, 3.826, 15.318], [5.488, 7.022, 13.134], [7.618, 4.38, 12.222], [2.248, 7.52, 14.267], [4.82, 5.234, 14.061], [0.166, 7.618, 17.343], [6.135, 6.008, 15.396], [2.157, 3.414, 18.029], [2.988, 9.579, 17.698], [8.247, 8.05, 16.752], [5.545, 0.135, 12.497], [0.479, 1.358, 17.301], [8.727, 6.395, 13.593]]}, "run_times": ["melt and quench of 2 cells with the learned potential PET-MAD, 64 runs (164 atoms): 2,217 to 6,527 s each on 4 vCPUs (AMD EPYC, Intel Xeon).", "r²SCAN relaxation, 128 runs (164 atoms): 104 to 839 s each on 16 vCPUs (AMD EPYC, Intel Xeon).", "HSE06 single point, 4 runs (164 atoms): 380 to 562 s each on 16 vCPUs (AMD EPYC)."]}